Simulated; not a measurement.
{"fragment": "Rh(CH3C(CH2)CH3)(PF3)2", "formula": "RhP2C4H8F6", "face": "RhAl(110)", "about": "Part of a network of reactions for the thermal atomic layer deposition of RhAl on itself. The slab was cut from the crystal at rev-vdW-DF2's lattice (a = 2.990 Å), and is 6.4 Å thick, with its lowest 50% of atoms held and Al and Rh outermost. In rev-vdW-DF2 it had the lowest surface energy of 8 endings of 5 low-index faces that aren't polar, each in its smallest cell, at chemical potentials midway between those of the film's equilibria with its two neighbouring solids. In rev-vdW-DF2's tests of this slab with Cl, CO and an adatom, a finer k-mesh than the energies' moved an energy of adsorption by up to 0.04 eV (2.3%), a wider cell (where the site was the same) by 0.009 eV (0.5%), and more held layers by 0.06 eV (3.7%), where the percentages are of those energies' mean size.", "method": "Plane-wave PAW DFT. rev-vdW-DF2 made the structures and vibrations, from starts that learned potentials proposed, and r²SCAN+rVV10, optB88-vdW and RPBE are single points on those structures. optB88-vdW is close kin to rev-vdW-DF2, so their agreement shows little, and RPBE has no dispersion, so it binds large fragments too weakly. A star marks what is adsorbed. Each fragment is alone in its cell on a clean face, where a film that grows is crowded and rough. Energies are electronic, with no zero-point energy unless they say so. The slab is Al56Rh56, with its lowest 56 atoms held, in a cell of 1.77 nm² by 25 Å, with a dipole correction. Its k-mesh is 2×2 shifted for structures and 2×2 shifted for energies, which are extrapolated from a Gaussian smearing of 0.2 eV. Each energy had a search for lower electronic states. rev-vdW-DF2's also tested for a magnet, and the other methods have spin only where it found one. Free molecules and solids were relaxed in rev-vdW-DF2 too, in cells and meshes of their own, and each method has one cutoff for them and the slab. Atoms count as bonded within 1.22 times the sum of their covalent radii plus 0.1 Å, and hollows of different stacking aren't told apart. Wavenumbers are with the slab held still, so by the reduced mass the stretch of a bond to one of its atoms is too low, by up to about half where that atom is much the lighter.", "search": "The learned potential PET-MAD relaxed 112 starts, which were made by docking it at random sites. It then tried 96 changes to the lowest. Another learned potential relaxed 144 more starts. DFT relaxed 6 of the proposed structures. Its state came from none of those searches' starts, but from a second search or a saddle's descent.", "known_errors": ["Against 9 binding energies of H, O and small molecules on Ru, Rh and Ir, derived from measurements, the mean absolute error was 0.33 eV (29% of the mean size) in rev-vdW-DF2, 0.49 (43%) in r²SCAN+rVV10, 0.33 (29%) in optB88-vdW and 0.29 (25%) in RPBE. In rev-vdW-DF2, all of them were too strong. RPBE's error is mostly that of NH₃ and two alkanes, which it binds too weakly or not at all. In rev-vdW-DF2, 7 differences between them of over 0.2 eV (0.61 on average) were 25% off, and 100% had the right sign. So rev-vdW-DF2 missed our pass mark (0.2 eV and 25%, with differences under 50% off and 85% right in sign). Trends between faces are barely tested. No measured case had a halogen, a precursor or a large ligand, or was on Mo or a compound.", "In all 26 whole reactions that were checked against tabulated enthalpies (of metal halides, carbonyls and RuO₄), all four methods put the way from the gaseous precursor to the film too far uphill, by a mean 1.6 to 1.9 eV a molecule (47% to 57% of the mean size). Their spread doesn't show this error, and how it's shared among the steps is unknown.", "A random 75 early fragments were searched again, about three times as hard and from another seed. In rev-vdW-DF2 that found a state over 0.1 eV lower (3% of a mean formation energy) in 6 of them, by at most 0.8 eV. The larger ones among them had had about 50 to 65 starts on PET-MAD, where later ones have 112."], "first_starts_that_became_something_else_on_PET-MAD": {"Rh(CH3C(CH2)CH3)(PF2)(PF3)* + F*": 33, "Rh(CH3C(CH2)CH3)(PF2)2* + 2 F*": 20, "Rh(CH3C(CH2)CH3)(PF)(PF3)* + 2 F*": 8, "Rh(PF3)2* + CH3C(CH2)CH3*": 8, "others": 24}, "formation_energy_eV": {"reaction": "Rh(solid) + 4 CH4(g) + 6 HF(g) + 2 PH3(g) → Rh(CH3C(CH2)CH3)(PF3)2* + 10 H2(g)", "rev-vdW-DF2": -2.44, "r²SCAN+rVV10": -2.84, "optB88-vdW": -2.91, "RPBE": 0.52, "range": "3.43 eV, 158% of their mean size (0.47 eV without RPBE)", "signs": "differ, but only by RPBE's"}, "in_rev-vdW-DF2": {"bonded": "Rh to 2 Al and 2 Rh", "bonds_to_the_slab_Å": {"Rh1–Al(s)": [2.44, 2.55], "Rh1–Rh(s)": [2.97, 2.97]}, "own_bonds_Å": {"C2–C5": 1.36, "C5–C6": 1.5, "C5–C10": 1.5, "Rh1–P15": 2.19, "F14–P15": 1.59, "P15–F16": 1.59, "P15–F17": 1.6, "Rh1–P19": 2.19, "F18–P19": 1.59, "P19–F20": 1.59, "P19–F21": 1.6}, "bader_charge_e": -0.83, "bader_charges_e": {"Rh1": -0.76, "C2": -0.1, "C5": -0.01, "C6": 0.01, "C10": 0.02, "F14": -0.79, "P15": 2.33, "F16": -0.81, "F17": -0.82, "F18": -0.82, "P19": 2.35, "F20": -0.81, "F21": -0.79}, "work_function_eV": {"clean": 5.02, "with_it": 4.79}, "d_band_centre_of_the_bonded_atoms_when_clean_eV": -1.62, "largest_move_of_a_slab_atom_Å": 0.06, "wavenumbers_cm-1": "21 28 35 47 58 61 65 72 78 93 95 107 127 147 158 175 185 195 203 216 241 261 273 324 336 358 367 384 413 436 479 491 744 747 756 768 778 786 799 802 896 920 943 988 1038 1050 1260 1342 1359 1372 1386 1412 1427 1444 1573 2846 2932 2947 2995 2998 3026 3048 3116", "poses_and_their_eV_above_it_on_the_structures_mesh": [["Rh to 2 Al and 2 Rh", 0.0], ["Rh to 2 Al and 2 Rh", 0.21]], "structure_Å": "Rh1 0.00 0.00 1.94; C2 2.07 0.91 3.28; H3 2.68 1.12 2.40; H4 2.32 0.01 3.84; C5 1.32 1.89 3.87; C6 1.19 3.26 3.28; H7 1.60 3.32 2.25; H8 0.14 3.59 3.24; H9 1.74 3.99 3.90; C10 0.77 1.73 5.26; H11 1.42 2.28 5.95; H12 -0.23 2.17 5.36; H13 0.74 0.68 5.57; F14 -1.90 0.32 4.52; P15 -1.75 0.76 3.00; F16 -2.09 2.30 3.25; F17 -3.23 0.31 2.59; F18 -0.52 -3.15 2.82; P19 0.40 -1.87 3.00; F20 1.80 -2.62 3.08; F21 0.22 -1.77 4.59; Al(s) 1.30 0.92 -0.06; Al(s) -1.20 -0.86 -0.01; Rh(s) 1.30 -1.70 -0.13; Rh(s) -1.17 1.79 -0.13"}, "doubts": ["Some of these results are doubtful; see the notes after them."], "notes_on_the_results": {"doubts": ["It is 0.21 eV higher in rev-vdW-DF2 in the lowest pose found with no bond past the usual limit.", "In DFT 4 of its 6 starts didn't stay whole, and the lowest of those became Rh(PF3)2* + CH3C(CH2)CH3*, so this minimum may be a high and short-lived one, whose energy is no guide to how strongly the face binds it."]}, "run_times": ["a search for a fragment's poses with the learned potential PET-MAD (133 atoms): 1,191 s on 16 vCPUs (AMD EPYC).", "relaxations with a learned potential, and not DFT (133 atoms): 53 s on one shared H100.", "rev-vdW-DF2 relaxation of a slab, 7 runs (112 to 133 atoms): 67 to 833 s each on 16 vCPUs (AMD EPYC, Intel Xeon).", "rev-vdW-DF2 single point on a slab, with a search for lower electronic states, 3 runs (112 to 133 atoms): 44 to 893 s each on 16 vCPUs (AMD EPYC, Intel Xeon).", "r²SCAN+rVV10 single point on a slab, with a search for lower electronic states, 2 runs (112 to 133 atoms): 207 to 422 s each on 16 vCPUs (AMD EPYC, Intel Xeon).", "optB88-vdW single point on a slab, with a search for lower electronic states, 2 runs (112 to 133 atoms): 58 to 133 s each on 16 vCPUs (AMD EPYC, Intel Xeon).", "RPBE single point on a slab, with a search for lower electronic states, 2 runs (112 to 133 atoms): 45 to 66 s each on 16 vCPUs (AMD EPYC).", "rev-vdW-DF2 force constants of an adsorbate by finite differences in the DFT code, 4 runs (133 atoms): 687 to 1,545 s each on 16 vCPUs (AMD EPYC, Intel Xeon)."]}